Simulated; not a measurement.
{"formula": "Co2GaAl", "space_group": "P4/mmm", "property": "magnetocrystalline anisotropy and orbital moments", "method": {"name": "r²SCAN with spin–orbit coupling, in the projected form, by second variation, summed by tetrahedra, without the spins' canting", "program": "dft", "known_error": "On 20 ferromagnetic metals in our tests, given their measured structures and orders, it had the measured easy direction for 16 and the anisotropy constant within a factor of two for 10, but another order can reverse its sign. r²SCAN has no unique form for spins that can tilt. On 60 random magnets with small cells, in the DFT code but with smearing, older PAW data and coarser k-meshes, the spin–orbit part in its multicollinear form, which we trust less, differed from the projected form's by a median of 21%, and had the other sign for 6."}, "notes": ["In the calculated order, spins are opposed in all of the Co–Co pairs at 2.81 Å and in none at 2.92 Å. The real crystal's pattern can be another.", "The anisotropy is for 0 K, and includes the dipolar energy. We haven't tested the orbital moments against measurements.", "The remaining notes are on the crystal's structure and ground state.", "r²SCAN puts the magnetic metals Cr, Fe and Co too low in energy beside many of their compounds, so one that has been made can seem unstable, most of all where that element is among its competing phases.", "r²SCAN can give a metal moments that are too large, or that the real one lacks, and can choose the wrong order."], "values": {"anisotropy_constant_MJ_per_m3": 0.15, "anisotropy_energy_meV_per_magnetic_atom": 0.022, "easy_axis": "c", "direction_is_clear_of_the_k_point_error": true, "orbital_moments_μB": {"spins along c": {"Co": 0.027}, "spins along a": {"Co": 0.035}}}, "structure": {"cell": {"a": 3.973, "c": 2.919}, "sites": [["Co", "2e", 0, 0.5, 0.5], ["Ga", "1a", 0, 0, 0], ["Al", "1c", 0.5, 0.5, 0]], "relaxed_in": "r²SCAN", "starting_structure": "a calculated one from the Alexandria database"}, "ground_state": {"method": "r²SCAN", "program": "dft", "energy_above_hull_meV_per_atom": 2, "magnetic_order": "antiferromagnetic"}, "notes_on_the_results": {"notes": ["Spin–orbit coupling is added to the collinear state by second variation. In r²SCAN the spin moments within atomic spheres are Co ±0.74 μB.", "The easy axis is c. Spins at right angles to it, along a, cost 0.0219 meV per magnetic atom more, so K = 0.152 MJ/m³, to within about 0.007 from the k-points and how they are summed.", "In meV per magnetic atom, the energy along a less that along c is made of +0.0200 from spin–orbit coupling in second variation with smearing, −0.0020 from removing the smearing and +0.0038 from the dipolar fields between the atoms (without a sample's shape). Half the change in each element's spin–orbit energy is Co +0.0203, Ga −0.0006, Al +0.0002. That splits what two elements cause together equally between them, and would add up to the first part if second order were exact.", "Orbital moments are means over a site's atoms, projected on orthogonalised (Löwdin) atomic orbitals, in second variation, and positive where parallel to the atom's spin.", "The dipolar part is summed over the spin density of the run without spin–orbit coupling. It leaves out each atom's field on itself, taking an atom to be all the points that lie nearest to it. With touching spheres as the atoms, it would be +0.0031 meV per magnetic atom, in place of +0.0038.", "In its projected form, r²SCAN sees the spin density only along the direction that is being tested, so a tilt of the spins away from that direction has no exchange field. Symmetry lets the spins cant when they lie along some of these directions. The projected form leaves out the energy of that canting, which can exceed the whole anisotropy, and reverse its sign.", "The finest k-mesh has 8,192 points. The directions' energies are summed on it by tetrahedra, which have no smearing but converge more slowly with the k-mesh. The density, the spin and orbital moments and the elements' shares have a Gaussian smearing of 0.1 eV. The PAW data and the cutoff, of 561 eV, are the defaults of the DFT code."]}, "run_times": {"this_property": ["r²SCAN single point (4 atoms, 1,024 k-points, spin-polarised): 19 s on 4 vCPUs (Intel Xeon).", "NumPy and SciPy, dipolar sum over the spin density: 2 s on 4 vCPUs (Intel Xeon).", "r²SCAN single point with force-theorem magnetic anisotropy, continued from the converged state (4 atoms, 1,024 k-points, 8,192-point k-mesh for the non-self-consistent bands, spin-polarised): 2.1 min on 4 vCPUs (Intel Xeon).", "Together these used 10 vCPU-minutes."]}}